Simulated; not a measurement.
{"formula": "Sr3Fe2O5Br2", "space_group": "I4/mmm", "property": "phonon spectrum", "method": {"name": "harmonic phonons by finite displacements in r²SCAN+U+rVV10", "program": "The DFT code for the forces and phonopy 4.13 for the interpolation, with our own scripts for the force constants and sums", "known_error": "In our tests of r²SCAN on magnetic insulators, mostly with a U, the highest optical frequency at Γ, without any longitudinal shift, was typically 1% from the measured one and at worst 35% (17 crystals), and the entropy, which lacks the spins' part, up to 22% too low (4)."}, "notes": ["The force constants are from frozen waves at 5 distinct wavevectors, on a superlattice that is at least 7 Å across.", "Its magnetic state has less symmetry than its space group, as has any distortion that comes with it, which can split modes, and where it makes two kinds of one named point, the softer is listed.", "The LO–TO splitting is from Born charges and ε∞ found by perturbation theory with PBEsol+U, on the crystal as relaxed in PBEsol+U, with a U of 3.5 eV on Fe, so the longitudinal modes and the highest frequency are less sure than the rest.", "The optical frequencies at Γ are without the shift of the longitudinal modes.", "The sums over the modes are given whether or not the crystal survives to each temperature, and leave out anharmonicity, thermal expansion and the spins' part.", "An instability between the calculated wavevectors could be missed, as could a weak one to a uniform strain.", "The Debye temperature is that of a Debye spectrum with the same mean frequency, and can lie far from the usual one, which rests on the sound waves.", "The dispersion's lines are in the reciprocal axes of the conventional cell, and run from Γ up to the wave that doubles the primitive cell. A point with * is interpolated, which is least sure for the lowest branches, and can make a real mode imaginary. At ζ = 0 the longitudinal modes have their shift for that direction. On a superlattice under 10 Å across, a low mode with * can be off by half or more, as one was in our test of HfVGe. The moments make some equivalent directions unlike. Each line is only one of those, and its indices don't say which.", "Wavevectors q are in the reciprocal axes of the conventional cell.", "The remaining notes are on the crystal's structure and ground state.", "In our tests on oxides, the gap in r²SCAN with a U missed measured ones by 0.5 eV on average, and was about as often too wide as too narrow.", "r²SCAN+U+rVV10 can choose the wrong magnetic order, or give one to a crystal that really has none."], "caution": "Some of these results are doubtful; see the notes after them.", "values": {"has_imaginary_modes": false, "highest_frequency_cm-1": 802, "optical_frequencies_at_gamma_cm-1": [61, 61, 76, 76, 88, 90, 121, 121, 133, 133, 153, 164, 173, 173, 182, 187, 187, 239, 243, 243, 251, 275, 294, 294, 295, 295, 377, 466, 519, 519, 523, 523, 779], "highest_longitudinal_frequency_at_gamma_cm-1": 796, "frequencies_at_zone_boundary_cm-1": {"q = (0, 0, 1)": [26, 26, 27, 48, 48, 74, 80, 80, 124, 126, 126, 128, 128, 155, 162, 173, 173, 186, 186, 191, 239, 243, 243, 251, 275, 294, 294, 295, 295, 444, 466, 519, 519, 523, 523, 802], "q = (1/2, 0, 1/2)": [61, 68, 83, 83, 91, 103, 106, 106, 124, 126, 134, 135, 141, 143, 163, 167, 180, 194, 205, 251, 253, 281, 282, 295, 305, 348, 350, 365, 368, 415, 441, 492, 498, 532, 592, 756], "q = (1/2, 1/2, 0)": [72, 83, 83, 101, 102, 102, 104, 106, 108, 114, 116, 133, 142, 164, 166, 173, 175, 175, 180, 204, 279, 279, 316, 316, 323, 323, 323, 366, 366, 366, 369, 465, 474, 594, 653, 754]}, "dispersion_cm-1": {"(ζ, 0, 0)": {"ζ = 0": [0, 0, 0, 61, 61, 76, 87, 88, 90, 121, 122, 133, 133, 153, 164, 173, 182, 182, 187, 187, 239, 243, 247, 251, 275, 294, 295, 295, 377, 403, 466, 519, 519, 523, 596, 779], "ζ = 1/2*": [60, 68, 83, 83, 92, 102, 106, 106, 123, 126, 134, 135, 141, 143, 162, 167, 180, 194, 205, 251, 253, 281, 282, 295, 305, 348, 350, 365, 368, 415, 441, 491, 498, 532, 592, 756], "ζ = 1": [26, 26, 27, 48, 48, 74, 80, 80, 124, 126, 126, 128, 128, 155, 162, 173, 173, 186, 186, 191, 239, 243, 243, 251, 275, 294, 294, 295, 295, 444, 466, 519, 519, 523, 523, 802]}, "(ζ, ζ, 0)": {"ζ = 0": [0, 0, 0, 61, 61, 76, 87, 88, 90, 121, 122, 133, 133, 153, 164, 173, 182, 182, 187, 187, 239, 243, 247, 251, 275, 294, 295, 295, 377, 403, 466, 519, 519, 523, 596, 779], "ζ = 1/4*": [67, 72, 73, 80, 90, 92, 99, 100, 114, 126, 127, 127, 150, 151, 164, 165, 181, 188, 233, 234, 259, 264, 266, 280, 283, 307, 321, 327, 395, 422, 446, 446, 453, 571, 632, 763], "ζ = 1/2": [72, 83, 83, 101, 102, 102, 104, 106, 108, 114, 116, 133, 142, 164, 166, 173, 175, 175, 180, 204, 279, 279, 316, 316, 323, 323, 323, 366, 366, 366, 369, 465, 474, 594, 653, 754]}, "(0, 0, ζ)": {"ζ = 0": [0, 0, 0, 61, 61, 76, 76, 90, 112, 121, 121, 133, 133, 154, 164, 173, 173, 187, 187, 192, 239, 243, 243, 251, 275, 294, 294, 295, 295, 434, 466, 519, 519, 523, 523, 796], "ζ = 1/2*": [17, 17, 18, 55, 55, 78, 78, 82, 119, 123, 123, 131, 131, 154, 163, 173, 173, 187, 187, 192, 239, 243, 243, 251, 275, 294, 294, 295, 295, 439, 466, 519, 519, 523, 523, 799], "ζ = 1": [26, 26, 27, 48, 48, 74, 80, 80, 124, 126, 126, 128, 128, 155, 162, 173, 173, 186, 186, 191, 239, 243, 243, 251, 275, 294, 294, 295, 295, 444, 466, 519, 519, 523, 523, 802]}}, "density_of_states": {"bin_width_cm-1": 50, "percent_of_modes": [1, 17, 19, 14, 7, 10, 9, 4, 5, 4, 2, 2, 2, 0, 0, 3, 0]}, "mean_frequency_cm-1": 253, "mean_frequency_by_element_cm-1": {"Sr": 132, "Fe": 263, "O": 378, "Br": 109}, "debye_temperature_of_the_mean_frequency_K": 485, "widest_gap_cm-1": 101, "branch_groups": [{"branches": 35, "range_cm-1": [0, 653], "kinetic_energy_percent": {"O": 40, "Sr": 26, "Br": 17, "Fe": 17}}, {"branches": 1, "range_cm-1": [754, 802], "kinetic_energy_percent": {"O": 93}}], "zero_point_energy_meV_per_atom": 47.0, "vibrational_free_energy_meV_per_atom": {"50 K": 47, "100 K": 44, "200 K": 29, "298 K": 5, "600 K": -109, "1000 K": -317}, "vibrational_entropy_J_per_K_mol_atoms": {"50 K": 2.6, "100 K": 8.7, "200 K": 19.5, "298 K": 27.5, "600 K": 43.5, "1000 K": 55.9}, "isochoric_heat_capacity_J_per_K_mol_atoms": {"50 K": 5.6, "100 K": 12.1, "200 K": 18.7, "298 K": 21.5, "600 K": 23.9, "1000 K": 24.6}, "isochoric_specific_heat_at_298_K_J_per_g_K": 0.419, "mean_on_site_force_constant_N_per_m": {"Sr": 109, "Fe": 269, "O": 162, "Br": 61}, "rms_displacement_along_one_axis_at_298_K_Å": {"Sr": 0.093, "Fe": 0.071, "O": 0.098, "Br": 0.101}, "rms_displacement_along_one_axis_at_0_K_Å": {"Sr": 0.042, "Fe": 0.038, "O": 0.061, "Br": 0.046}, "rms_displacement_by_axis_at_298_K_Å": {"Sr": {"c": 0.106, "perpendicular to c": 0.086}, "Fe": {"c": 0.077, "perpendicular to c": 0.068}, "O": {"c": 0.111, "perpendicular to c": 0.091}, "Br": {"c": 0.11, "perpendicular to c": 0.096}}}, "structure": {"cell": {"a": 3.956, "c": 25.349}, "sites": [["Sr", "2a", 0, 0, 0], ["Sr", "4e", 0, 0, 0.1457], ["Fe", "4e", 0, 0, 0.4261], ["O", "2b", 0, 0, 0.5], ["O", "8g", 0, 0.5, 0.0836], ["Br", "4e", 0, 0, 0.3]], "relaxed_in": "r²SCAN+U+rVV10 (U = 2.5 eV on Fe)", "starting_structure": "a measured one from the Crystallography Open Database"}, "ground_state": {"method": "r²SCAN+U+rVV10", "program": "dft", "energy_above_hull_meV_per_atom": 0, "magnetic_order": "antiferromagnetic"}, "notes_on_the_results": {"notes": ["The zone's boundary is listed only where a wave doubles the cell. The softest mode there has 48% of its kinetic energy on Sr, 21% on Fe, 17% on Br and 14% on O, and moves the atoms mostly perpendicular to c. Sr moves furthest.", "The displacements are rough, since they rest on long waves that slide layers, chains or molecules past one another.", "The forces are those of its calculated antiferromagnetic order at 0 K."]}, "run_times": {"this_property": ["r²SCAN+U+rVV10 single point, 54 runs (spin-polarised): from 16 s (24 atoms, 60 k-points) to 50 s (48 atoms, 30 k-points) on 16 vCPUs, summing to 29 min.", "PBEsol+U single point (24 atoms, 32 k-points, spin-polarised): 21 s on 4 vCPUs (AMD EPYC).", "PBEsol+U relaxation, 2 runs (24 atoms, spin-polarised): 13 s (32 k-points, 7 steps) and 16 s (100 k-points, 2 steps) on 16 vCPUs (AMD EPYC).", "PBEsol+U single point with band energies, 2 runs (24 atoms, 100 k-points, spin-polarised): 24 s (bands at 46 k-points) and 29 s (bands at 47 k-points) on 16 vCPUs (AMD EPYC).", "PBEsol+U DFPT permittivity and Born charges with their ground state (24 atoms, 48 k-points, further k-points of its own for the field's response, spin-polarised): 50 s on 16 vCPUs (AMD EPYC).", "phonopy, phonon spectrum and thermal properties from given force constants (12 atoms): 2 s on 4 vCPUs (AMD EPYC).", "phonopy, phonon density of states from given force constants (12 atoms): 2 s on 4 vCPUs (AMD EPYC).", "phonopy, phonon dispersion from given force constants (12 atoms): 2 s on 4 vCPUs (AMD EPYC).", "Together these used 8.4 vCPU-hours."]}}